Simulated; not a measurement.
{"formula": "Bi2Te3", "space_group": "P-3m1", "property": "orbital make-up of the electronic states", "method": {"name": "r²SCAN+rVV10, with Löwdin's projections of the states", "program": "our DFT code", "known_error": "In our tests on 61 crystals, our DFT code and VASP agreed within 0.05 eV on a centre and 1 point on a share nine times in ten, but another choice of orbitals often changes a share by 10 to 60% of itself, and typically moves a centre by 0.1 eV, or by 0.3 for an early metal's d and 0.7 for a metal's p."}, "notes": ["Our DFT code projects the states on free atoms' orbitals, made orthogonal by Löwdin's method, and our own script averages over energy, so counts and shares are approximate.", "A shell's centre is the mean energy of the middle 80% of its filled states, over all its element's atoms, and its marks are the means around their 10% and 90% points. Its count includes its share of the bonds, so a formally empty shell has one too.", "Energies are from the valence-band top, and states are counted down to −17 eV. A shell may have gaps between its marks, so its centre is a mean and needn't be a level. Weight in a distant band can pull a mark far out, and the centre too.", "The shares of the highest filled and the lowest empty state are means over any states that are degenerate with them. Those within 0.3 eV can differ, since a flatter band nearby can outweigh that state.", "The rest of the states lies in shells that aren't named, such as most elements' outer s, or in no orbital, as between the atoms.", "These states are calculated without spin–orbit coupling, which would split Bi 6p and Te 5p, and could mix or swap the make-up of the band edges.", "The remaining notes are on the crystal's structure and ground state.", "The ground state's two gaps alone don't show whether spin–orbit coupling has inverted the bands.", "Without spin–orbit coupling, the gap in r²SCAN+rVV10 of a compound of Pb, Bi or Po can be far wider than the real one, as it is in PbTe and Bi₂Te₃.", "With spin–orbit coupling a gap in r²SCAN+rVV10 is usually too narrow, unless the bands are inverted, so it needn't be nearer the real one than the gap without."], "values": {"filled_shells": {"Bi 6s": {"electrons_per_atom": 2.0, "centre_eV": -10.8, "lower_mark_eV": -12.8, "upper_mark_eV": -4.6}, "Bi 6p": {"electrons_per_atom": 2.6, "centre_eV": null, "lower_mark_eV": null, "upper_mark_eV": -1.8}, "Te 5s": {"electrons_per_atom": 1.9, "centre_eV": -10.67, "lower_mark_eV": -12.5, "upper_mark_eV": -7.6}, "Te 5p": {"electrons_per_atom": 4.3, "centre_eV": -2.17, "lower_mark_eV": -4.8, "upper_mark_eV": -0.7}}, "shares_within_0.3_eV_of_the_valence_band_top_percent": {"Te 5p": 82, "Bi 6s": 9, "Bi 6p": 6, "Te 5s": 2, "the rest": 2}, "shares_within_0.3_eV_of_the_conduction_band_bottom_percent": {"Bi 6p": 65, "Te 5p": 19, "Te 5s": 11, "Bi 6s": 1, "the rest": 4}, "shares_of_the_highest_filled_state_percent": {"Te 5p": 83, "Bi 6s": 13, "Bi 6p": 1, "the rest": 3}, "shares_of_the_lowest_empty_state_percent": {"Bi 6p": 71, "Te 5s": 21, "Te 5p": 4, "Bi 6s": 1, "the rest": 4}}, "structure": {"cell": {"a": 4.376, "c": 10.745}, "sites": [["Bi", "2d", "1/3", "2/3", 0.1907], ["Te", "1a", 0, 0, 0], ["Te", "2d", "1/3", "2/3", 0.6492]], "relaxed_in": "r²SCAN+rVV10", "starting_structure": "a calculated one from the Alexandria database"}, "ground_state": {"method": "r²SCAN+rVV10", "program": "our DFT code", "energy_above_hull_meV_per_atom": 0, "magnetic_order": "none"}, "notes_on_the_results": {"notes": ["Part of Bi 6p lies far down, among the s bands, which pull its lower mark down to −9.0 eV, and can pull its centre too, which comes out at −3.55 eV, so neither is given as a value.", "The remaining notes are on the crystal's structure and ground state.", "The crystal's relaxation began in space group C2/m with 5 atoms in the primitive cell, and ended within 0.03 Å of the higher symmetry of space group P-3m1."]}, "run_times": {"this_property": ["Our DFT code, r²SCAN+rVV10 single point with density of states (5 atoms, 192 k-points, 1,350-point k-mesh for the density of states): 18 s on 16 vCPUs (AMD EPYC)."]}}